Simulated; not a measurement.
{"formula": "SrPdGe2", "space_group": "Cmcm", "property": "Bader charges", "method": {"name": "r²SCAN, with Bader's analysis of the density", "program": "our DFT code", "known_error": "In our tests on over 100 crystals, our DFT code's and VASP's mean charges of an element differed by 0.01 e in the median, and by about 0.3 e at most, in perchlorates, where our DFT code's match a calculation with all the electrons."}, "notes": ["Sites are numbered by element in the order of the structure's list, and are given only where an element's atoms differ by 0.05 e or more.", "A Bader charge is not an oxidation state: in a salt it's usually smaller, and in an alloy it also counts how the atoms share the space.", "Our own script averages the atoms' charges, and gives any maximum of the density on a bond between two like atoms of a non-metal or metalloid to those atoms.", "Electrons between the atoms, as in an electride, count as an atom's unless the density has a maximum there."], "values": {"mean_charges_e": {"Sr": 1.4, "Pd": -0.79, "Ge": -0.3}, "charges_of_unlike_sites_e": {"Ge1": -0.62, "Ge2": 0.02}, "mean_basin_volumes_Å3": {"Sr": 18.9, "Pd": 22.0, "Ge": 23.0}}, "structure": {"cell": {"a": 4.518, "b": 18.153, "c": 4.239}, "sites": [["Sr", "4c", 0, 0.1071, 0.25], ["Pd", "4c", 0, 0.3229, 0.25], ["Ge", "4c", 0, 0.4609, 0.25], ["Ge", "4c", 0, 0.7513, 0.25]], "relaxed_in": "r²SCAN", "starting_structure": "a calculated one from the Alexandria database"}, "ground_state": {"method": "r²SCAN", "program": "our DFT code", "energy_above_hull_meV_per_atom": 18, "magnetic_order": "none"}, "run_times": {"this_property": ["Our DFT code, r²SCAN single point with Bader charges (8 atoms, 512 k-points): 37 s on 4 vCPUs (AMD EPYC)."]}}